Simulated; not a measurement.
{"formula": "AcFePoO6", "space_group": "P-31c", "property": "refractive index and optical absorption", "method": {"name": "r²SCAN+U by independent particles, moved to HSE06's gap, without excitons, local fields, phonons or spin–orbit coupling", "program": "dft", "known_error": "We have no test on magnets, and in our tests on 54 other crystals with direct gaps over 1.2 eV, it missed the refractive index measured below the gap by 3% on average."}, "notes": ["In a magnet one shift for all transitions is crude, and those within an ion's own shell, which colour many such crystals, are missing. If p, d or f levels of Po form a band edge, spin–orbit coupling mixes them, which can brighten a weak or forbidden transition, though not one that parity forbids.", "The onsets share the error of HSE06's gap. In our tests on 44 magnetic insulators of 3d metals, HSE06 missed the measured gap, mostly an edge of absorption, by 0.7 eV on average, and was usually too wide.", "The remaining notes are on the crystal's structure and ground state.", "Nearly all the compounds of Po from which the hull is built are copies of like elements' compounds, so a missing competing phase is likelier than usual.", "In our tests on oxides, the gap in r²SCAN with a U missed measured ones by 0.5 eV on average, and was about as often too wide as too narrow.", "r²SCAN+U can choose the wrong magnetic order, or give one to a crystal that really has none."], "caution": "Some of these results are doubtful; see the notes after them.", "values": {"refractive_index_at_long_wavelengths": 2.05, "electronic_permittivity": 4.2, "refractive_index_at_589_nm": 2.13, "refractive_index_at_589_nm_by_polarisation": {"across c": 2.17, "along c": 2.06}, "birefringence_at_long_wavelengths": 0.082, "birefringence_at_589_nm": 0.105, "abbe_number": null, "onset_of_direct_absorption_at_1_per_μm_eV": 2.9, "onset_above_band_gap_eV": 0.33, "onset_of_direct_absorption_at_10_per_μm_eV": 3.88, "direct_absorption_at_589_nm_per_μm": 0, "efficiency_of_an_ideal_solar_cell_0.5_μm_thick_by_direct_absorption_percent": 4.9}, "structure": {"cell": {"a": 5.367, "c": 10.817}, "sites": [["Fe", "2c", "1/3", "2/3", 0.25], ["Ac", "2b", 0, 0, 0], ["Po", "2d", "2/3", "1/3", 0.25], ["O", "12i", -0.0013, 0.3743, 0.6444]], "relaxed_in": "r²SCAN+U (U = 2.5 eV on Fe)", "starting_structure": "a guess, made by putting other elements into another crystal's structure, with its cell estimated from like compounds, by learned potentials and a fit to DFT's volumes"}, "ground_state": {"method": "r²SCAN+U", "program": "dft", "energy_above_hull_meV_per_atom": 17, "magnetic_order": "antiferromagnetic"}, "notes_on_the_results": {"notes": ["Every transition is moved up by 1.01 eV, which makes the least direct gap 2.68 eV, as in HSE06. The band gap in HSE06 is 2.57 eV, and without phonons nothing is absorbed between the two.", "The transition across r²SCAN+U's least direct gap is forbidden or nearly so: its Kane energy 2|p|²/m is under 0.01 eV. The first transition at that point whose mean Kane energy is 1 eV or more lies 1.16 eV higher.", "The polarisations' onsets lie close together: their spread, from where one reaches 1 per μm to where all do, is 0.07 eV.", "Up to 10 eV, the mean ε₂, smoothed by 0.1 eV, has 5 peaks, of which the lowest in energy and the most prominent are 0.35 at 3.2 eV, 3.6 at 4.2 eV, 3.0 at 5.8 eV and 4.7 at 7.7 eV.", "The mean index rises by 0.0757 from 656 to 486 nm, for an Abbe number of 15.0, which doesn't count, since the crystal absorbs at or near those wavelengths.", "Sunlight (AM1.5G) offers 5.4 mA/cm² above the band gap of 2.57 eV, of which a film 500 nm thick on a mirror, with no reflection at its front, absorbs 2.4 by direct transitions. With only the radiative loss of a perfect absorber with that gap, a film's efficiency would be 4.9%.", "The order of its spins splits polarisations that the given structure makes alike, so the spread of the onsets is unsure, and the birefringence may owe something to that order."]}, "run_times": {"this_property": ["HSE06 single point with band energies (36 atoms, 12 k-points, bands at 1 k-point, spin-polarised): 39 s on 32 vCPUs (AMD EPYC).", "r²SCAN+U single point with independent-particle optics, 2 runs (36 atoms, 96 k-points, spin-polarised): 2.3 min (1 k-point for the optics, 120 empty bands) and 78 min (181 empty bands, k·p interpolation between the k-points) on 16 vCPUs (AMD EPYC).", "Together these used 22 vCPU-hours."]}}